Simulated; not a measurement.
{"film": "amorphous In–Zn oxide (In:Zn = 1:2)", "defect": "one added Cl", "series": "Added Cl atoms in amorphous In–Zn oxide (In:Zn = 1:2), from site to site", "method": "Plane-wave PAW DFT in our DFT code, at the one k-point (¼, ¼, ¼) and at the film's own fixed lattice. r²SCAN found the structures, with the middle of a smooth cutoff at 330 eV in the searches and then at 540 eV. HSE06, DD-PBE0 and HISS are single points at those structures, at 510 eV. DD-PBE0 has 1/ε∞ = 0.249 of exact exchange, by the film's calculated ε∞, and HISS is a double range-separated hybrid. An even number of electrons was relaxed without spin, and then tested for a lower magnetic state in r²SCAN, but not in the hybrids. \"HSE06, relaxed\" is no single point, but has each structure converged again in HSE06. At each charge DFT relaxed starting structures about the site. Where a first round of those gave a form of the wanted sort, with an even number of electrons, a learned potential proposed more. The lowest form of that sort was taken, which needn't be the lowest in the cell. Where hops were searched, it then settled, step by step, into any lower minimum that it reaches with its charge kept, either over less than 0.2 eV or, if that minimum is no hop away, by a way no higher than its lowest hop. The film wasn't annealed about it. Only the ion Cl⁻ was searched, between the film's atoms or in the place of an O that it pushes out. The first starts lay within about 3.5 Å of the chosen O, and were followed wherever they relaxed to. A formation energy has the Fermi level at the same method's conduction edge, counts Cl from ½Cl₂ at rest, and has Kumagai and Oba's correction for a charge's images. The edges are from a 2×2×2 mesh through Γ. Electrons that spread over more than a quarter of the atoms are the band's, and give no value. Atoms' charges and spins, lengths and harmonic wavenumbers are r²SCAN's, the last with all but the defect's own atoms held. A free energy adds the ideal gases, those atoms' modes and an O₂'s spin states, less the chosen O's three modes for each O of the film that those atoms include or replace, and no other change in the film's vibrations or edges. To see whether the glass itself had relaxed, each of r²SCAN's forms was undone and relaxed, which can miss a gain. A form one hop away wasn't, and may include one. It's the end of a hop that was recorded, and others may end lower. In, Ga and Zn count as bonded to O, F or N within 2.65, 2.35 and 2.5 Å, and to Cl within 0.35 more. Two anions are bonded within 2.1 Å, or 2.3 with Cl. A metal's count of O leaves out an added O₂. Its bond to O is broken or made if it passes that length by 0.15 Å on both sides. Coordinates are in Å from the middle of the defect's anions, or from the O that has most of a lone hole, as are a form's distances to the chosen site and to other forms. The film's change leaves out any atom that is added or taken out, with its bonds.", "film's_making": "The film is modelled by 7 cubic, periodic and stoichiometric cells of 156 atoms, with no surface and no hydrogen of their own. A learned potential cooled each from a melt, at 10 K/ps from 1,900 to 700 K, at no pressure. 1 more of this film's cells was dropped for beginning to crystallise. r²SCAN relaxed the cells to zero pressure, though a cube keeps a shear stress of about 1 GPa, and aged them: it put a vacancy (neutral, and +2) or a proton at each O, or a hydride beside each metal atom, relaxed, undid that and relaxed again, and kept any form that was over 0.04 eV lower with no O–O or metal–metal bond. A wider search can still find lower ones. A sputtered or ALD film isn't made so, and its structure may differ.", "known_errors": "At 30 sites of ten such defects in three compositions, r²SCAN's search was repeated with up to twice the starts and other random shakes. Of their 55 forms, 51 kept their energy within 0.05 eV. The other four differed by 0.3 to 0.5 eV (20 to 35% of r²SCAN's mean gap), two each way, so a search can miss a lower form. In cells four times as large, relaxed again in r²SCAN at the lower cutoff and with no new search, 55 formation energies moved by 0.13 eV, and 39 levels by 0.12 (root mean squares; both about 9% of that gap). Those of charged added O, of two holes and of two trapped electrons moved by up to 0.5. At the same structures, 16 r²SCAN levels differed in VASP by 0.04 eV, and 47 formation energies by 0.08 (root mean squares; 3 and 6% of that gap).", "lab_check": "No energy or level of this defect in an amorphous film was compared with a measurement, so those and their trends with composition are unchecked. In crystals, the enthalpies of making ZnCl₂, GaCl₃ and InCl₃ from their metals' oxides and Cl₂, with O₂ given off, were compared with measured ones, at 298 K and with r²SCAN's harmonic modes. HSE06's were 0.06 eV off for each Cl (a root mean square; 25% of these small enthalpies), within our bar of 0.2 eV, r²SCAN's 28%, DD-PBE0's 24% and HISS's 9%. HSE06's changes between metals were off by 12% of the measured changes, within our bar of 50%. None has dispersion, which would lower these open crystals, so errors may cancel there. HSE06's gap of amorphous InGaZnO₄ is 21% under measured ones, and DD-PBE0's and HISS's are 8 to 9% over.", "cell": {"atoms": "In24 Zn48 O84", "side_Å": 12.61, "film's_density_g/cm³": 6.17}, "site": "cell 6, site 146, an O that was chosen at random, apart from its cell's others", "cell's_gap_eV": {"r²SCAN": 1.11, "HSE06": 2.24, "DD-PBE0": 2.92, "HISS": 3.13, "HSE06, relaxed": 2.27}, "calculated_static_permittivity_in_the_correction": 14.1, "charges": [{"charge": "−1", "starting_structures": "45", "it_is": "a chloride ion", "its_anions": [{"atom": "Cl", "its_metals_(and_how_many_O_each_has)": "In at 2.64 Å (5 O), Zn at 2.82 Å (4 O), In at 2.89 Å (5 O)", "Bader_charge_e": -0.71}], "from_the_chosen_site_Å": 6.78, "film's_change": {"furthest_move": "O by 0.23 Å"}, "atoms_within_3.5_Å_xyz": "Cl 0.00 0.00 0.00; In -2.61 0.14 -0.35; O 2.63 0.84 0.02; Zn -0.95 -1.90 1.86; In 2.15 -0.15 1.93; O 0.02 2.86 0.88; O 0.32 -0.81 2.88; Zn 1.61 -2.55 -0.14; O -2.02 -1.15 -1.95; O -0.19 -3.01 0.36; O -1.80 1.64 -1.83; Zn 1.78 2.61 0.08; O -2.65 -1.39 1.07; Zn -1.02 0.29 -3.03; Zn -0.64 3.03 -1.19; Zn -1.56 2.30 1.87; O 2.25 -1.93 -1.82", "its_own_atoms'_wavenumbers_cm⁻¹": [242, 176, 129], "formation_energy_eV": {"r²SCAN": -0.78, "HSE06": -0.66, "DD-PBE0": -0.98, "HISS": -1.21, "HSE06, relaxed": -0.69}, "of_which_the_images'_correction_in_r²SCAN_eV": 0.12, "to_add_for_a_free_energy_eV": {"against": "1 bar of Cl₂", "100 °C": 0.33}}], "note_on_the_runs": "A run of rough relaxations has up to four, with the time of all and the steps of the longest.", "run_times": ["rough r²SCAN relaxations of a search, in our DFT code, 14 runs (156 to 157 atoms): 68 to 773 s each on 4 vCPUs (AMD EPYC, Intel Xeon).", "relaxations with a learned potential, and not DFT (157 atoms): 7 s on one shared H100.", "r²SCAN relaxation and single point, in our DFT code (157 atoms): 903 s on 8 vCPUs (Intel Xeon).", "single points in HSE06, DD-PBE0, HISS, with the search for lower states, in our DFT code (157 atoms): 44 s on one H100.", "HSE06 relaxation and single point, in our DFT code (157 atoms): 25 s on one H100.", "r²SCAN force constants by finite differences, in our DFT code, 2 runs (156 to 157 atoms): 188 to 203 s each on 8 vCPUs (AMD EPYC).", "the molecule Cl₂ in each method, with its modes, in our DFT code (2 atoms): 147 s on 8 vCPUs (AMD EPYC).", "r²SCAN relaxation and single point, in our DFT code (156 atoms): 10 s on one H200.", "single points in HSE06, DD-PBE0, HISS, with the search for lower states, in our DFT code (156 atoms): 33 s on one H200.", "HSE06 relaxation and single point, in our DFT code (156 atoms): 28 s on one H200.", "single points in r²SCAN, HSE06, DD-PBE0, HISS, with the search for lower states, in our DFT code (156 atoms): 98 s on one H200.", "single points in HSE06, with the search for lower states, in our DFT code (156 atoms): 31 s on one H200."]}